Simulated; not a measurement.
{"formula": "Na3ScF6", "space_group": "P2_1/c", "property": "band gap under pressure", "method": {"name": "r²SCAN, from cells of slightly less and more volume with the shape and atoms relaxed, at 0 K", "program": "dft", "known_error": "In our tests of r²SCAN on nine mostly stiff crystals without moments, the gap's dE/d ln V was on average 1.0 eV from the measured one and its dE/dP 7 meV per GPa, though a soft crystal's error per GPa can be many times that."}, "notes": ["The remaining notes are on the crystal's structure and ground state.", "The gap of a halide in r²SCAN is typically 25 to 35% too narrow, by our tests."], "caution": "Some of these results are doubtful; see the notes after them.", "values": {"gap_slope_with_pressure_meV_per_GPa": null, "gap_slope_with_log_volume_eV": null, "least_direct_gap_slope_with_log_volume_eV": null, "hydrostatic_bulk_modulus_GPa": 48.3}, "measured": ["Measured: bulk modulus 46 GPa (single crystal, high-pressure single-crystal X-ray diffraction)."], "structure": {"cell": {"a": 5.536, "b": 5.792, "c": 9.666, "beta": 123.73}, "sites": [["Na", "2a", 0, 0, 0], ["Na", "4e", 0.221, 0.0596, 0.7399], ["Sc", "2d", 0.5, 0, 0.5], ["F", "4e", 0.1474, 0.1792, 0.4455], ["F", "4e", 0.2483, 0.7137, 0.4198], ["F", "4e", 0.3966, 0.0682, 0.2681]], "relaxed_in": "r²SCAN", "starting_structure": "a measured one from the Crystallography Open Database"}, "ground_state": {"method": "r²SCAN", "program": "dft", "energy_above_hull_meV_per_atom": 0, "band_gap_eV": 7.95, "magnetic_order": "none"}, "notes_on_the_results": {"notes": ["With 2% less and more volume (steps of 0.02 in ln V), and the shape and atoms relaxed, the pressure changes by +1.02 and −0.91 GPa, which is a bulk modulus of 48.3 GPa. Each 1% of volume changes a by 0.37%, b by 0.21% and c by 0.44%, and the angles too.", "The r²SCAN gap changes by +59 meV when squeezed and by −97 meV when stretched. Those make no single slope. The squeezed side alone gives a dE/d ln V of −2.95 eV and the stretched side −4.87, and neither counts as a result.", "The least direct gap changes by +53 meV when squeezed and by −85 meV when stretched. Those make no single slope. The squeezed side alone gives a dE/d ln V of −2.67 eV and the stretched side −4.24, and neither counts as a result."]}, "run_times": {"this_property": ["r²SCAN relaxation in a fixed cell, 9 runs (20 atoms, 150 k-points): from 15 s (3 steps) to 24 s (4 steps) on 16 vCPUs (AMD EPYC), summing to 3.0 min.", "r²SCAN single point with band energies, 3 runs (20 atoms, 36 k-points): from 8 s to 9 s (both of those: bands at 56 k-points) on 16 vCPUs (AMD EPYC), summing to 26 s.", "Together these used 54 vCPU-minutes."]}}